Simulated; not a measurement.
{"formula": "La3Mn2N5", "space_group": "Immm", "property": "band gap", "method": {"name": "HSE06, without phonons or spin–orbit coupling", "program": "dft", "known_error": "In our tests on 44 magnetic insulators of 3d metals, HSE06 missed the measured gap, mostly an edge of absorption, by 0.7 eV on average, and was usually too wide."}, "notes": ["Whether the gap is direct is judged in the zone of the magnetic cell, which is twice as large as the crystal's primitive cell and folds its bands.", "HSE06 can hold up moments and open a false gap in a compound that is really a metal, as many with one d electron or a mixed valence are.", "The remaining notes are on the crystal's structure and ground state.", "r²SCAN can give a metal moments that are too large, or that the real one lacks, and can choose the wrong order."], "caution": "The crystal's structure or ground state is in some doubt; see the notes after the results.", "values": {"band_gap_eV": 0.5, "gap_type": "indirect", "least_direct_gap_eV": 0.56}, "structure": {"cell": {"a": 3.563, "b": 3.935, "c": 20.834}, "sites": [["La", "2a", 0, 0, 0], ["La", "4i", 0, 0, 0.187], ["Mn", "4i", 0, 0, 0.4044], ["N", "2c", 0.5, 0.5, 0], ["N", "4i", 0, 0, 0.3088], ["N", "4j", 0.5, 0, 0.0966]], "relaxed_in": "r²SCAN", "starting_structure": "a calculated one, made by putting other elements into a structure from the Materials Project or the Crystallography Open Database and relaxing it with the learned potential PET-OMat"}, "ground_state": {"method": "r²SCAN", "program": "dft", "energy_above_hull_meV_per_atom": 36, "band_gap_eV": 0.0, "magnetic_order": "antiferromagnetic"}, "notes_on_the_results": {"notes": ["The remaining notes are on the crystal's structure and ground state.", "The ground state's bands, in r²SCAN, touch or overlap only slightly, and that functional can close a real gap."]}, "run_times": {"this_property": ["HSE06 single point with band energies, 3 runs (20 atoms, 60 k-points, spin-polarised): from 98 s (bands at 11 k-points) to 1.9 min (bands at 16 k-points) on 16 vCPUs (AMD EPYC), summing to 5.5 min.", "HSE06 single point with band energies (20 atoms, 60 k-points, bands at 11 k-points, spin-polarised): 64 s on 32 vCPUs (AMD EPYC).", "PBEsol+U single point, 2 runs (20 atoms, 10 k-points, spin-polarised): 10 s each on 4 vCPUs (AMD EPYC).", "PBEsol+U search for the lowest filling of the orbitals (20 atoms, 10 k-points, spin-polarised, light settings): 8 s on 4 vCPUs (AMD EPYC).", "Together these used 2.1 vCPU-hours."]}}